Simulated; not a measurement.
{"formula": "K5AuAs2", "space_group": "P6_3/mmc", "property": "effective masses", "method": {"name": "r²SCAN+rVV10 without spin–orbit coupling or phonons, as the bare bands' conductivity masses, averaged over each edge's carriers at 300 K", "program": "The DFT code and BoltzTraP2 26.3.1", "known_error": "We have no test on bands as narrow as its holes', whose masses depend strongly on the functional, and whose real carriers often hop as small polarons, while in our tests the electrons' masses of 12 semiconductors were 8% off HSE06's."}, "notes": ["A carrier's mass is the harmonic mean over directions.", "The distance to the next band is the least at one k-point, among the states within 0.1 eV of the edge.", "Spin–orbit coupling on its heavy atoms can change the masses markedly.", "Coordinates of k are in the reciprocal axes of the conventional cell."], "caution": "Some of these results are doubtful; see the notes after them.", "values": {"electron_mass_mₑ": 0.28, "electron_masses_by_direction_mₑ": {"in the ab plane": 0.35, "along c": 0.2}, "electron_density_of_states_mass_mₑ": 0.28, "effective_density_of_conduction_states_at_300_K_per_cm3": 3.8e+18, "conduction_bottom_at": "Γ", "distance_to_the_next_conduction_band_eV": 0.71, "hole_mass_mₑ": 3.4, "hole_masses_by_direction_mₑ": {"in the ab plane": 2.5, "along c": 11}, "hole_density_of_states_mass_mₑ": 12, "effective_density_of_valence_states_at_300_K_per_cm3": 1e+21, "valence_top_at": "near k = (0.43, 0, 0)", "distance_to_the_next_valence_band_eV": 0.0}, "structure": {"cell": {"a": 5.676, "c": 19.194}, "sites": [["K", "2c", "1/3", "2/3", 0.25], ["K", "4e", 0, 0, 0.1484], ["K", "4f", "1/3", "2/3", 0.0494], ["Au", "2d", "1/3", "2/3", 0.75], ["As", "4f", "1/3", "2/3", 0.6207]], "relaxed_in": "r²SCAN+rVV10", "starting_structure": "a measured one from the Crystallography Open Database"}, "ground_state": {"method": "r²SCAN+rVV10", "program": "dft", "energy_above_hull_meV_per_atom": 0, "magnetic_order": "none"}, "notes_on_the_results": {"notes": ["With spin–orbit coupling the valence top is at Γ, so the holes' masses may differ from these.", "The remaining notes are on the crystal's structure and ground state.", "At its size, the gap in r²SCAN+rVV10 is typically 20 to 40% too narrow, by our tests, and can be under half the real one."]}, "run_times": {"this_property": ["r²SCAN+rVV10 single point with band energies, 6 runs (16 atoms, 72 k-points): from 12 s (bands at 10 k-points) to 51 s (bands at 320 k-points) on 16 vCPUs (AMD EPYC), summing to 2.4 min.", "r²SCAN+rVV10 single point with band energies (16 atoms, 72 k-points, bands at 1 k-point): 25 s on 4 vCPUs (AMD EPYC).", "BoltzTraP2, band interpolation and Boltzmann transport (16 atoms, 6 bands, 140 irreducible k-points): 13 s on 4 vCPUs (Intel Xeon).", "Together these used 41 vCPU-minutes."]}}